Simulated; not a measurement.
{"formula": "Cs2K3CuSb2", "space_group": "R-3m", "property": "band gap", "method": {"name": "HSE06, without phonons or spin–orbit coupling, but for the values that name the coupling", "program": "dft", "known_error": "In our tests on 80 compounds of Cu or Ag, HSE06 missed the measured gap by 0.35 eV on average, and was usually too narrow."}, "notes": ["The change that spin–orbit coupling makes to the gap is from HSE06 made self-consistent with it.", "Coordinates of k are in the reciprocal axes of the conventional cell."], "values": {"band_gap_eV": 1.73, "gap_type": "indirect", "valence_top_at": "zone-boundary point k = (0, 0, 1.5)", "conduction_bottom_at": "Γ", "least_direct_gap_eV": 1.87, "least_direct_gap_at": "Γ", "band_gap_with_spin_orbit_eV": 1.58, "least_direct_gap_with_spin_orbit_eV": 1.72}, "structure": {"cell": {"a": 6.11, "c": 27.984}, "sites": [["Cs", "6c", 0, 0, 0.1418], ["K", "3a", 0, 0, 0], ["K", "6c", 0, 0, 0.2858], ["Cu", "3b", 0, 0, 0.5], ["Sb", "6c", 0, 0, 0.4107]], "relaxed_in": "r²SCAN+rVV10", "starting_structure": "a calculated one from the Open Quantum Materials Database"}, "ground_state": {"method": "r²SCAN+rVV10", "program": "dft", "energy_above_hull_meV_per_atom": 24, "band_gap_eV": 1.52, "band_gap_with_spin_orbit_eV": 1.4, "magnetic_order": "none"}, "run_times": {"this_property": ["HSE06 single point with band energies, 2 runs (8 atoms, bands at 1 k-point): 8 s (16 k-points) and 13 s (32 k-points) on 16 vCPUs (Intel Xeon).", "HSE06+SOC single point with band energies (8 atoms, 16 k-points, bands at 1 k-point): 52 s on 16 vCPUs (Intel Xeon).", "Together these used 19 vCPU-minutes."]}}